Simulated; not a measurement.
{"formula": "Cu2Mg3(AsO4)3", "space_group": "C2/c", "property": "electric field gradients and quadrupole couplings", "method": {"name": "r²SCAN+U (U = 3 eV on Cu)", "program": "dft", "known_error": "In our tests on 74 crystals, none a known magnet or with a U, 83 quadrupole couplings lay typically 10% from the measured ones, but small ones can be far off, and in four salts with nearly degenerate d orbitals Fe's Mössbauer splittings were mostly 1.6 to 3 times too large."}, "notes": ["The gradients are for atoms at rest. Vzz is the tensor's principal value of largest size. A coupling is the size of eQVzz/h, for the isotope's tabulated quadrupole moment Q (Stone, IAEA, INDC(NDS)-0833, 2021). A site's number counts its element's sites in the structure's order.", "The gradients are those of the magnetic state, whose order, uneven filling of the orbitals or slight distortion can give a site a gradient or an asymmetry that the structure's symmetry forbids. Where it makes a site's atoms differ, the largest is given. An NQR line leaves out the hyperfine field of that order, which would split it.", "The remaining notes are on the crystal's structure and ground state.", "In our tests on ten oxides and oxychlorides of divalent Cu, the gap in r²SCAN with a U missed measured ones by 0.4 eV on average, and was from 1.0 too narrow to 0.4 too wide.", "r²SCAN+U can choose the wrong magnetic order, or give one to a crystal that really has none."], "caution": "Some of these results are doubtful; see the notes after them.", "values": {"sites": {"Cu1": {"Vzz_1e21_V_per_m2": -11.0, "asymmetry": 0.11, "Vzz_axis": "towards a neighbouring O", "isotope": "63Cu", "quadrupole_coupling_size_MHz": 58.3, "highest_NQR_line_MHz": 29.2}, "Cu2": {"Vzz_1e21_V_per_m2": -10.1, "asymmetry": 0.16, "Vzz_axis": "at 84° to its shortest bond (to O)", "isotope": "63Cu", "quadrupole_coupling_size_MHz": 53.9, "highest_NQR_line_MHz": 27.1}, "Mg1": {"Vzz_1e21_V_per_m2": -0.77, "asymmetry": 0.51, "isotope": "25Mg", "quadrupole_coupling_size_MHz": 3.73, "highest_NQR_line_MHz": 1.07}, "Mg2": {"Vzz_1e21_V_per_m2": 0.69, "asymmetry": 0.81, "isotope": "25Mg", "quadrupole_coupling_size_MHz": 3.3, "highest_NQR_line_MHz": 0.9}, "As1": {"Vzz_1e21_V_per_m2": 7.95, "asymmetry": 0.59, "isotope": "75As", "quadrupole_coupling_size_MHz": 59.8, "highest_NQR_line_MHz": 31.6}, "As2": {"Vzz_1e21_V_per_m2": -4.21, "asymmetry": 0.56, "isotope": "75As", "quadrupole_coupling_size_MHz": 31.7, "highest_NQR_line_MHz": 16.6}, "O1": {"Vzz_1e21_V_per_m2": 13.8, "asymmetry": 0.17, "isotope": "17O", "quadrupole_coupling_size_MHz": 8.53, "highest_NQR_line_MHz": 2.54}, "O2": {"Vzz_1e21_V_per_m2": 10.9, "asymmetry": 0.78, "isotope": "17O", "quadrupole_coupling_size_MHz": 6.73, "highest_NQR_line_MHz": 1.84}, "O3": {"Vzz_1e21_V_per_m2": 13.3, "asymmetry": 0.46, "isotope": "17O", "quadrupole_coupling_size_MHz": 8.21, "highest_NQR_line_MHz": 2.37}, "O4": {"Vzz_1e21_V_per_m2": 13.3, "asymmetry": 0.28, "isotope": "17O", "quadrupole_coupling_size_MHz": 8.22, "highest_NQR_line_MHz": 2.43}, "O5": {"Vzz_1e21_V_per_m2": 12.3, "asymmetry": 0.65, "isotope": "17O", "quadrupole_coupling_size_MHz": 7.64, "highest_NQR_line_MHz": 2.14}, "O6": {"Vzz_1e21_V_per_m2": 13.4, "asymmetry": 0.21, "isotope": "17O", "quadrupole_coupling_size_MHz": 8.27, "highest_NQR_line_MHz": 2.46}}}, "structure": {"cell": {"a": 11.939, "b": 12.861, "c": 6.71, "beta": 112.87}, "sites": [["Cu", "4a", 0, 0, 0], ["Cu", "4e", 0, 0.4975, 0.25], ["Mg", "4e", 0, 0.7424, 0.25], ["Mg", "8f", 0.2133, 0.1574, 0.62], ["As", "4e", 0, 0.2882, 0.25], ["As", "8f", 0.2328, 0.1175, 0.1234], ["O", "8f", 0.0365, 0.2186, 0.4781], ["O", "8f", 0.107, 0.3812, 0.2656], ["O", "8f", 0.1152, 0.3907, 0.8155], ["O", "8f", 0.162, 0.1726, 0.8792], ["O", "8f", 0.1712, 0.0025, 0.6123], ["O", "8f", 0.2156, 0.1889, 0.3193]], "relaxed_in": "r²SCAN+U (U = 3 eV on Cu)", "starting_structure": "a calculated one from the Materials Project"}, "ground_state": {"method": "r²SCAN+U", "program": "dft", "energy_above_hull_meV_per_atom": 0, "magnetic_order": "antiferromagnetic", "kind_of_order_is_decided_in_this_method": false}, "notes_on_the_results": {"notes": ["By Löwdin's projections, Cu1's d orbitals hold 9.79 electrons, and dxy + dx²−y² − (dxz + dyz)/2 − dz² is +0.19, with z along the axis of Vzz; Cu2's d orbitals hold 9.26 electrons, and dxy + dx²−y² − (dxz + dyz)/2 − dz² is −0.64, with z along the axis of Vzz. These counts move charge from anions to cations, so they compare only between sites with like neighbours, and to about 0.03 electron. A positive imbalance makes Vzz more positive, but uneven p orbitals, which aren't counted, often outweigh it.", "Where the asymmetry is near 1, Vzz's sign and axis say little.", "The remaining notes are on the crystal's structure and ground state.", "The magnetic order is undecided, since the lowest states are too close to rank with confidence.", "The electrons with a U may settle in several states, and this is the lowest that a search found in this cell."]}, "run_times": {"this_property": ["r²SCAN+U single point with electric field gradients (40 atoms, 90 k-points, spin-polarised): 2.6 min on 16 vCPUs (AMD EPYC).", "r²SCAN+U single point (40 atoms, 90 k-points, spin-polarised): 3.5 min on 16 vCPUs (AMD EPYC).", "Together these used 98 vCPU-minutes."]}}